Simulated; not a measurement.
{"formula": "MgMoF6", "space_group": "P-31c", "property": "magnetic ground state among collinear orders", "method": {"name": "r²SCAN+U (U = 2.7 eV on Mo)", "program": "dft", "known_error": "On oxides and halides with a U in our tests, it told rightly whether a magnet has a net moment or is an antiferromagnet in 158 of 184, missed measured ordered moments by 0.3 μB on average, and gave an order to 10 of 11 that really have none. Its competing phases and elements may have used any of our builds. Put on one zero, their energies agreed within 0.13 meV per atom in nine of ten, but about one magnetic run in fifty ended in another state."}, "notes": ["The moments are spins alone, and a site's is that within a sphere whose radius is about 0.4 of its atom's shortest bond. That holds only a third to three quarters of a 4d or 5d ion's spin.", "The gap in r²SCAN+U may be too narrow, but a U on Mo or W can also open a gap in a crystal that is really a metal."], "caution": "Some of these results are doubtful; see the notes after them.", "structure": {"cell": {"a": 4.968, "c": 9.491}, "sites": [["Mg", "2c", "1/3", "2/3", 0.25], ["Mo", "2b", 0, 0, 0], ["F", "12i", 0.0312, 0.3306, 0.1247]], "relaxed_in": "r²SCAN+U (U = 2.7 eV on Mo)", "starting_structure": "a calculated one from the Alexandria database"}, "values": {"magnetic_order": "antiferromagnetic", "kind_of_order_is_decided_in_this_method": false, "net_moment_μB_per_formula_unit": 0.0, "site_moments_μB": {"Mo": [1.13, -1.13]}, "list_of_orders": [{"order": "spins opposed in all of the Mo–Mo pairs at 4.75 Å and 2/3 at 4.97 Å", "energy_meV_per_magnetic_atom": -0.2}, {"order": "spins opposed in half of the Mo–Mo pairs at 4.75 Å and 2/3 at 4.97 Å", "energy_meV_per_magnetic_atom": -0.2}, {"order": "the ground state's order (spins opposed in all of the Mo–Mo pairs at 4.75 Å and none at 4.97 Å)", "energy_meV_per_magnetic_atom": -0.1}, {"order": "spins opposed in none of the Mo–Mo pairs at 4.75 Å and 2/3 at 4.97 Å", "energy_meV_per_magnetic_atom": -0.1}, {"order": "parallel spins", "energy_meV_per_magnetic_atom": 0}]}, "ground_state": {"method": "r²SCAN+U", "program": "dft", "energy_above_hull_meV_per_atom": 10}, "notes_on_the_results": {"notes": ["By their coarse meshes of k-points, the list's energies can be several meV off.", "The lowest orders that were compared lie within 1 meV per magnetic atom of each other, so in this method the crystal would order only below about 10 K, if at all, unless other pairs of spins couple more strongly.", "The crystal lies 10 meV per atom above another structure of this formula, one from the Materials Project in space group R-3.", "The magnetic order is undecided, since the lowest states are too close to rank with confidence. One of them has a net moment of 2.0 μB per formula unit, and the values are for another. Spins are opposed in all of the Mo–Mo pairs at 4.75 Å and in none at 4.97 Å. The spins form alternating (001) layers, 4.7 Å apart.", "This is the lowest state found from eight collinear starts. The list's distances and energies, per Mo, are from rougher runs with fewer k-points, on the structure relaxed from parallel spins. With the full k-points, and relaxed only where that promised a gain, this state lies 0.1 meV per Mo below parallel spins. Relaxing this order promised next to no gain, so its structure is the one to which the parallel start relaxed. The order that is lowest in the list has no final run to set against this one, so the pattern of the opposed spins is in doubt. The gap depends on the order: in r²SCAN+U and on the same k-points, another state, with a net moment of 2.0 μB per formula unit, has a gap that is 0.17 eV narrower. The list leaves out further states, from −0.1 up.", "The electrons with a U may settle in several states, and this is the lowest that a search found in this cell."]}}